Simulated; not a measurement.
{"formula": "Ba2YSe3", "space_group": "P-3m1", "property": "relaxed structure and formation energy", "method": {"name": "r²SCAN+rVV10", "program": "dft"}, "notes": ["A learned potential took the relaxation's first steps, and DFT finished it. No distortion of lower symmetry was looked for, except any that an order of spins or orbitals brings, so the crystal may be unstable against one.", "The hull is built from a list of measured and predicted phases of these elements, in the same method. Most of those were relaxed by a learned potential and then loosely by DFT, which in a few left the potential's cell as it was.", "In our tests the cohesive energies of 22 transition metals missed by 0.4 eV per atom on average, and a compound carries its elements' errors in proportion.", "The states at the Fermi level are averaged over about 0.1 eV.", "A label such as Se1 counts that element's sites, in the structure's order.", "The formation energy is relative to bcc Ba, hcp Y (ferromagnetic in r²SCAN+rVV10, unlike the real metal; the moments lower that metal by about 40 meV per Y atom) and trigonal Se.", "Our list of phases has no other structure of this formula, so none was compared."], "structure": {"cell": {"a": 4.374, "c": 11.176}, "sites": [["Ba", "2d", "1/3", "2/3", 0.3226], ["Y", "1a", 0, 0, 0], ["Se", "1b", 0, 0, 0.5], ["Se", "2d", "1/3", "2/3", 0.8634]], "relaxed_in": "r²SCAN+rVV10", "before_relaxation": {"source": "a calculated one from the Open Quantum Materials Database", "space_group": "P-3m1", "cell": {"a": 4.415, "c": 11.226}, "sites": [["Ba", "2d", "1/3", "2/3", 0.3222], ["Y", "1a", 0, 0, 0], ["Se", "1b", 0, 0, 0.5], ["Se", "2d", "1/3", "2/3", 0.8641]]}}, "values": {"formation_energy_eV_per_atom": -2.248, "energy_above_hull_meV_per_atom": 29, "cohesive_energy_eV_per_atom": 5.06, "band_gap_eV": 0.0, "states_at_fermi_level_per_eV_per_atom": 0.27, "unenhanced_sommerfeld_coefficient_mJ_per_K2_per_mol_of_atoms": 0.65, "density_g_per_cm3": 5.39, "volume_Å3_per_atom": 30.86, "magnetic_order": "none", "dimensions_of_bonding": 3, "is_polar": false, "nearest_neighbours_Å": {"Y–Se": 2.95, "Ba–Se": 3.21}, "neighbours": {"Ba": "6 Se (3 at 3.21 and 3 at 3.27 Å) [BaSe₆ octahedron, angles 84 to 95°]", "Y": "6 Se at 2.95 Å [YSe₆ octahedron, angles 84 to 96°]", "Se1": "6 Ba at 3.21 Å", "Se2": "3 Y at 2.95 Å and 3 Ba at 3.27 Å"}, "lowest_mixture_of_other_formulas": [{"formula": "BaSe", "space_group": "Fm-3m", "share_of_atoms": 0.667, "formation_energy_eV_per_atom": -2.395, "structure_is_from": "the Materials Project"}, {"formula": "YSe", "space_group": "Fm-3m", "share_of_atoms": 0.333, "formation_energy_eV_per_atom": -2.041, "structure_is_from": "the Materials Project"}], "energy_above_that_mixture_meV_per_atom": 29}, "notes_on_the_results": {"notes": ["Through its 6 Se, Ba shares edges with 9 Ba and 3 Y, and corners with 3 Ba (Ba–Se–Ba 180°) and 3 Y. Through its 6 Se, Y shares edges with 6 Ba and 6 Y, and corners with 6 Ba.", "No lower state came from starting with parallel or opposed spins."], "on_the_method": {"known_error": "On compounds with a large volume per atom in our tests, it missed measured formation enthalpies by 0.06 eV per atom and volumes by 1.7% on average. Its competing phases and elements may have used any of our builds. Put on one zero, their energies agreed within 0.13 meV per atom in nine of ten, but about one magnetic run in fifty ended in another state."}}, "run_times": {"relaxation_and_ground_state": ["The learned potential PET-MAD, first guess at the structure, which DFT may not use (6 atoms): 10 s on 4 vCPUs (AMD EPYC).", "r²SCAN+rVV10 single point, 7 runs (6 atoms): from 7 s (50 k-points, spin-polarised) to 13 s (605 k-points) on 4 vCPUs (AMD EPYC), summing to 71 s.", "r²SCAN+rVV10 single point, 3 runs (12 atoms, 128 k-points, spin-polarised, light settings): 7 to 12 s each on 16 vCPUs (AMD EPYC), summing to 29 s.", "r²SCAN+rVV10 relaxation (6 atoms, 243 k-points, 5 steps): 10 s on 16 vCPUs (AMD EPYC).", "r²SCAN+rVV10 single point with band energies (6 atoms, 243 k-points, bands at 139 k-points): 8 s on 16 vCPUs (AMD EPYC).", "Together these used 18 vCPU-minutes."]}}